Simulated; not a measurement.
{"series": "decomposition of an adsorbed fragment, as the crystal changes (reaction: SiH₂* → SiH* + H*; face: (001)-2×1; cover of the other sites: none; strain: that of growth on Si; bridging the two atoms of one dimer (Si and Si))", "what_changes": "the crystal", "about": "These values are gathered from the members' own records, and the series may have further members that aren't given here. A pair of members is compared in the methods that have both. The methods disagree on it if two put it in opposite orders, each by more than any stated margin, and it's otherwise too close to tell if one is within that margin. Signs are counted likewise. A percentage is null where the mean size is within the margin. Agreement between methods doesn't show that they're right.", "quantities": [{"quantity": "the barrier from the lowest earlier minimum on the surface to the saddle, in eV", "methods_and_checks": ["Plane-wave PAW DFT on slabs in the DFT code, with no zero-point terms. A learned potential proposed the structures, r²SCAN+rVV10 converged them, and any other method is a single point on those. This sort of step missed our check against measurements. Against a barrier that we estimated from the measured lifetime of SiH₃ on Si(001) and an assumed prefactor, with zero-point terms added and the lowest of our mechanisms, r²SCAN+rVV10 was 0.34 eV too low (36% of its size). On the same structures the error was 0.34 eV (37%) in HSE06-D3(BJ), 0.53 eV (56%) in rev-vdW-DF2, 0.40 eV (43%) in RPBE. RPBE has no dispersion term, so can put a state that dispersion binds, as it does a large adsorbed molecule, far too high. The methods' agreement is therefore also counted without it."], "members": [{"member": "Si", "note": "Its own record lists a doubt.", "r²SCAN+rVV10": 1.1, "HSE06-D3(BJ)": 1.21, "rev-vdW-DF2": 1.02, "RPBE": 1.05}, {"member": "Si₀.₅Ge₀.₅", "note": "Its own record lists a doubt.", "r²SCAN+rVV10": 1.05, "HSE06-D3(BJ)": 1.16, "rev-vdW-DF2": 0.98, "RPBE": 1.01}], "agreement": {"margin": 0.03, "all methods but RPBE": {"on_each_member's_sign": {"agree": 2, "disagree": 0}, "on_each_pair's_order": {"agree": 1, "disagree": 0}}, "all methods": {"on_each_member's_sign": {"agree": 2, "disagree": 0}, "on_each_pair's_order": {"agree": 1, "disagree": 0}}, "HSE06-D3(BJ) against r²SCAN+rVV10": {"on_each_member's_sign": {"agree": 2, "disagree": 0}, "on_each_pair's_order": {"agree": 1, "disagree": 0}, "mean_difference": 0.11, "mean_absolute_difference_as_percent_of_the_mean_size": 10.2, "mean_absolute_difference_in_changes_between_members_as_percent_of_their_mean_size": 0.0}, "rev-vdW-DF2 against r²SCAN+rVV10": {"on_each_member's_sign": {"agree": 2, "disagree": 0}, "on_each_pair's_order": {"agree": 1, "disagree": 0}, "mean_difference": -0.075, "mean_absolute_difference_as_percent_of_the_mean_size": 7.0, "mean_absolute_difference_in_changes_between_members_as_percent_of_their_mean_size": 20.0}, "RPBE against r²SCAN+rVV10": {"on_each_member's_sign": {"agree": 2, "disagree": 0}, "on_each_pair's_order": {"agree": 1, "disagree": 0}, "mean_difference": -0.045, "mean_absolute_difference_as_percent_of_the_mean_size": 4.2, "mean_absolute_difference_in_changes_between_members_as_percent_of_their_mean_size": 20.0}}}, {"quantity": "the largest rise on the whole way from the reactants to the products, any desorption included, in eV", "methods_and_checks": ["Plane-wave PAW DFT on slabs in the DFT code, with no zero-point terms. A learned potential proposed the structures, r²SCAN+rVV10 converged them, and any other method is a single point on those. This sort of step missed our check against measurements. Against a barrier that we estimated from the measured lifetime of SiH₃ on Si(001) and an assumed prefactor, with zero-point terms added and the lowest of our mechanisms, r²SCAN+rVV10 was 0.34 eV too low (36% of its size). On the same structures the error was 0.34 eV (37%) in HSE06-D3(BJ), 0.53 eV (56%) in rev-vdW-DF2, 0.40 eV (43%) in RPBE. RPBE has no dispersion term, so can put a state that dispersion binds, as it does a large adsorbed molecule, far too high. The methods' agreement is therefore also counted without it."], "members": [{"member": "Si", "note": "Its own record lists a doubt.", "r²SCAN+rVV10": 1.1, "HSE06-D3(BJ)": 1.21, "rev-vdW-DF2": 1.02, "RPBE": 1.05}, {"member": "Si₀.₅Ge₀.₅", "note": "Its own record lists a doubt.", "r²SCAN+rVV10": 1.05, "HSE06-D3(BJ)": 1.16, "rev-vdW-DF2": 0.98, "RPBE": 1.01}], "agreement": {"margin": 0.03, "all methods but RPBE": {"on_each_member's_sign": {"agree": 2, "disagree": 0}, "on_each_pair's_order": {"agree": 1, "disagree": 0}}, "all methods": {"on_each_member's_sign": {"agree": 2, "disagree": 0}, "on_each_pair's_order": {"agree": 1, "disagree": 0}}, "HSE06-D3(BJ) against r²SCAN+rVV10": {"on_each_member's_sign": {"agree": 2, "disagree": 0}, "on_each_pair's_order": {"agree": 1, "disagree": 0}, "mean_difference": 0.11, "mean_absolute_difference_as_percent_of_the_mean_size": 10.2, "mean_absolute_difference_in_changes_between_members_as_percent_of_their_mean_size": 0.0}, "rev-vdW-DF2 against r²SCAN+rVV10": {"on_each_member's_sign": {"agree": 2, "disagree": 0}, "on_each_pair's_order": {"agree": 1, "disagree": 0}, "mean_difference": -0.075, "mean_absolute_difference_as_percent_of_the_mean_size": 7.0, "mean_absolute_difference_in_changes_between_members_as_percent_of_their_mean_size": 20.0}, "RPBE against r²SCAN+rVV10": {"on_each_member's_sign": {"agree": 2, "disagree": 0}, "on_each_pair's_order": {"agree": 1, "disagree": 0}, "mean_difference": -0.045, "mean_absolute_difference_as_percent_of_the_mean_size": 4.2, "mean_absolute_difference_in_changes_between_members_as_percent_of_their_mean_size": 20.0}}}, {"quantity": "the reaction energy, in eV", "methods_and_checks": ["Plane-wave PAW DFT on slabs in the DFT code, with no zero-point terms. A learned potential proposed the structures, r²SCAN+rVV10 converged them, and any other method is a single point on those. This sort of step missed our check against measurements. Against a barrier that we estimated from the measured lifetime of SiH₃ on Si(001) and an assumed prefactor, with zero-point terms added and the lowest of our mechanisms, r²SCAN+rVV10 was 0.34 eV too low (36% of its size). On the same structures the error was 0.34 eV (37%) in HSE06-D3(BJ), 0.53 eV (56%) in rev-vdW-DF2, 0.40 eV (43%) in RPBE. RPBE has no dispersion term, so can put a state that dispersion binds, as it does a large adsorbed molecule, far too high. The methods' agreement is therefore also counted without it."], "members": [{"member": "Si", "note": "Its own record lists a doubt.", "r²SCAN+rVV10": 0.07, "HSE06-D3(BJ)": 0.14, "rev-vdW-DF2": 0.17, "RPBE": 0.2}, {"member": "Si₀.₅Ge₀.₅", "note": "Its own record lists a doubt.", "r²SCAN+rVV10": 0.08, "HSE06-D3(BJ)": 0.17, "rev-vdW-DF2": 0.16, "RPBE": 0.21}], "agreement": {"margin": 0.03, "all methods but RPBE": {"on_each_member's_sign": {"agree": 2, "disagree": 0}, "on_each_pair's_order": {"agree": 0, "disagree": 0, "too_close_to_tell": 1}}, "all methods": {"on_each_member's_sign": {"agree": 2, "disagree": 0}, "on_each_pair's_order": {"agree": 0, "disagree": 0, "too_close_to_tell": 1}}, "HSE06-D3(BJ) against r²SCAN+rVV10": {"on_each_member's_sign": {"agree": 2, "disagree": 0}, "on_each_pair's_order": {"agree": 0, "disagree": 0, "too_close_to_tell": 1}, "mean_difference": 0.08, "mean_absolute_difference_as_percent_of_the_mean_size": 106.7, "mean_absolute_difference_in_changes_between_members_as_percent_of_their_mean_size": null}, "rev-vdW-DF2 against r²SCAN+rVV10": {"on_each_member's_sign": {"agree": 2, "disagree": 0}, "on_each_pair's_order": {"agree": 0, "disagree": 0, "too_close_to_tell": 1}, "mean_difference": 0.09, "mean_absolute_difference_as_percent_of_the_mean_size": 120.0, "mean_absolute_difference_in_changes_between_members_as_percent_of_their_mean_size": null}, "RPBE against r²SCAN+rVV10": {"on_each_member's_sign": {"agree": 2, "disagree": 0}, "on_each_pair's_order": {"agree": 0, "disagree": 0, "too_close_to_tell": 1}, "mean_difference": 0.13, "mean_absolute_difference_as_percent_of_the_mean_size": 173.3, "mean_absolute_difference_in_changes_between_members_as_percent_of_their_mean_size": null}}}]}